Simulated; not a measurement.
{"formula": "AgNbO3", "space_group": "R3c", "property": "band gap under pressure", "method": {"name": "r²SCAN, from cells of slightly less and more volume with the shape and atoms relaxed, at 0 K", "program": "dft", "known_error": "In our tests of r²SCAN on nine mostly stiff crystals without moments, the gap's dE/d ln V was on average 1.0 eV from the measured one and its dE/dP 7 meV per GPa, though a soft crystal's error per GPa can be many times that."}, "notes": ["The remaining notes are on the crystal's structure and ground state.", "r²SCAN puts Cu's and Ag's filled d levels too high, so such a compound's gap is typically 0.8 to 1.5 eV too narrow, and can close."], "caution": "Some of these results are doubtful; see the notes after them.", "values": {"gap_slope_with_pressure_meV_per_GPa": null, "gap_slope_with_log_volume_eV": null, "least_direct_gap_slope_with_log_volume_eV": 6.69, "hydrostatic_bulk_modulus_GPa": 146}, "structure": {"cell": {"a": 5.537, "c": 13.865}, "sites": [["Ag", "6a", 0, 0, 0], ["Nb", "6a", 0, 0, 0.2445], ["O", "18b", 0.001, 0.437, 0.0098]], "relaxed_in": "r²SCAN", "starting_structure": "a calculated one from the Alexandria database"}, "ground_state": {"method": "r²SCAN", "program": "dft", "energy_above_hull_meV_per_atom": 15, "band_gap_eV": 2.41, "magnetic_order": "none"}, "notes_on_the_results": {"notes": ["With 2% less and more volume (steps of 0.02 in ln V), and the shape and atoms relaxed, the pressure changes by +3.12 and −2.71 GPa, which is a bulk modulus of 146 GPa. Each 1% of volume changes a by 0.31% and c by 0.38%.", "The r²SCAN gap changes by −130 meV when squeezed and by +113 meV when stretched. Those make no single slope, as the bottom of the conduction bands moves to another k-point when squeezed. The squeezed side alone gives a dE/d ln V of 6.51 eV and the stretched side 5.63, and neither counts as a result.", "The least direct gap changes by −130 meV when squeezed and by +137 meV when stretched, so its dE/d ln V is 6.69 eV and its dE/dP is −45.9 meV per GPa.", "The remaining notes are on the crystal's structure and ground state.", "The crystal lies 15 meV per atom above another structure of this formula, one built by analogy in space group C2/m."]}, "run_times": {"this_property": ["r²SCAN relaxation in a fixed cell, 5 runs (10 atoms, 7×7×7 k-mesh): from 9 s (3 steps) to 18 s (4 steps) on 16 vCPUs (Intel Xeon), summing to 61 s.", "r²SCAN single point with band energies, 3 runs (10 atoms, 4×4×4 k-mesh): from 16 s (bands at 42 k-points) to 18 s (bands at 41 k-points) on 4 vCPUs (Intel Xeon), summing to 50 s.", "Together these used 20 vCPU-minutes."]}}